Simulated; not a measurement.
{"material": "amorphous SiO₂/largely crystalline HfO₂ with an oxide layer of 50% Nb and 50% Ta", "family": "dipole layers between amorphous silica and largely crystalline hafnia", "design": {"dopant": "Nb", "codopant": "Ta", "share": 50}, "added_cations_1e14_per_cm2": {"Nb": 3.63, "Ta": 3.63}, "method": "Learned potentials made this structure. NEP89 quenched the two films, and PET-MAD relaxed them, and then, with every mass set to 25 u, melted the middle of the stack at 5000 K, held it at 3200 K for 4.5 ps, cooled it to 1400 K in 9 ps and then to 100 K, and relaxed it. r²SCAN at 500 eV (PAW, Γ point, dipole correction) then relaxed it for up to 12 steps, towards 0.12 eV/Å. Atoms tagged 0 stayed where the potentials put them, and those tagged 2 moved as one body. The undoped stacks' and crystalline oxides' values were calculated beforehand in the DFT code, with the same PAW files. A threshold shift is the vacuum step of a blank, which is the same stack with a layer of HfO₂, less this stack's.", "check_against_measurements": "This method missed its check: for six elements, differences between mean shifts were 0.32 V off, where 0.25 was allowed and predicting no change gives 0.44. That supports a large change's direction, and not its size. The other quantities are unchecked. No measured shift was compared for Nb.", "limits": "There is no silicon channel, gate metal or fixed charge, and the layer was put at the interface by hand. The potentials have no explicit long-range electrostatics. PET-MAD's energies favour large dipoles more than r²SCAN's do, so it probably exaggerates differences between layers. The slab's free faces can set its gap. The melt's height is fixed by an assumed volume for each oxide, which the added thickness mostly repeats.", "note": "This is one small glass. Its step scatters from glass to glass by 0.6 to 1.2 V, depending on the layer, so only the mean of many is a prediction. A state's shares are as the DFT code divides it among the atoms, and another division would give other shares.", "zero_of_the_shifts": "The blank only adds HfO₂ to HfO₂, which should shift nothing, yet its vacuum step lies 0.26 ± 0.05 V from that of the stack with no layer, for an unknown cause. So the zero of these shifts is unsure by about that much, and those from the blank were mostly more negative than the measured ones. This layer's mean shift is negative from the blank and positive from the stack with no layer, so the calculation doesn't show which way it moves a threshold.", "threshold_shift_of_all_cells_V": {"mean": -0.201, "standard_error": 0.067, "cells": 128, "mean_from_the_stack_with_no_layer": 0.063}, "r2SCAN": {"vacuum_step_hafnia_less_silica_eV": -2.258, "slab_gap_eV": 3.057, "highest_filled_state_shares": {"O": 0.95, "Si": 0.04, "Hf": 0.01, "Ta": 0.0, "Nb": 0.0}, "lowest_empty_state_shares": {"O": 0.32, "Si": 0.0, "Hf": 0.06, "Ta": 0.16, "Nb": 0.47}, "threshold_shift_V": 0.665, "largest_force_left_eV_per_angstrom": 0.075, "dopants": {"Nb": {"effective_coordination_number": 4.58, "oxygen_bond_angstrom": 1.91, "share_of_its_oxygens_on_Si": 0.0, "share_of_its_oxygens_on_Hf": 0.56}, "Ta": {"effective_coordination_number": 5.23, "oxygen_bond_angstrom": 1.943, "share_of_its_oxygens_on_Si": 0.0, "share_of_its_oxygens_on_Hf": 0.58}}, "Si_O_Si_bridges": 47, "oxygens_on_one_Si": 2, "O_O_bonds": 0}, "structure_from_the_learned_potentials": {"cell_angstrom": [10.5, 10.5, 30.0], "elements": "O O O Si O Si O Si O O O Si Si O Si O Si O O Si O O O Si Si O O O Si Si O Si O Si O Si O Si O Si O O Si O Si O O O O Si O O O O O O O O O O Si O Si O Si O O O O O Si O O O O O Hf O Hf Hf Hf Hf O O O O Hf O O Hf O O Hf O O Hf O O Hf O O O Hf O O O O Hf O Hf Hf O O O Hf O Hf O Hf O Hf O O Hf O O O O O O O O O O Hf Hf O Hf O Hf O O Hf O O O O O Ta Ta O O O O Nb Nb O O O O O O O O O Nb O Ta Ta O O Nb", "tags": "0001011001011100000101101101110001101010100110110100101011000011010100011111211122112121222222122211211121212212221112121112222121121121221221121111111111111111111111111111", "positions_angstrom": [[5.747, 2.725, 7.74], [1.735, 3.892, 5.771], [0.318, 4.396, 7.917], [6.361, 2.976, 9.192], [6.294, 5.914, 7.6], [4.877, 3.591, 11.646], [1.61, 3.707, 9.978], [0.259, 4.372, 6.29], [9.318, 0.576, 5.509], [9.844, 5.125, 13.426], [5.131, 6.697, 5.504], [9.924, 8.71, 11.397], [0.724, 4.942, 9.39], [0.754, 2.243, 12.031], [8.843, 1.992, 6.169], [10.344, 5.91, 5.887], [7.461, 5.685, 8.702], [9.013, 8.357, 6.149], [1.593, 8.544, 7.873], [6.72, 8.991, 11.122], [6.5, 4.325, 5.549], [5.8, 9.041, 9.761], [10.257, 10.127, 12.184], [5.953, 2.95, 6.15], [1.661, 7.954, 9.366], [7.514, 5.769, 12.855], [3.918, 0.04, 8.736], [10.068, 5.274, 10.543], [0.01, 5.707, 12.101], [4.323, 8.973, 9.084], [9.634, 3.344, 5.68], [9.035, 6.769, 6.351], [1.346, 0.962, 8.542], [1.79, 3.471, 11.58], [5.807, 5.874, 17.6], [6.416, 5.857, 5.97], [0.415, 8.633, 10.124], [2.049, 9.017, 6.391], [7.004, 1.721, 9.992], [10.226, 0.905, 8.572], [7.039, 6.266, 10.17], [4.352, 7.884, 7.842], [3.193, 3.701, 6.499], [1.559, 6.338, 9.281], [6.473, 6.2, 11.737], [0.735, 9.336, 5.533], [3.096, 8.4, 10.016], [7.349, 3.858, 15.079], [9.304, 1.963, 7.738], [7.057, 1.468, 11.603], [8.743, 6.346, 7.924], [9.842, 10.011, 7.846], [1.48, 4.955, 12.202], [4.4, 3.028, 5.586], [8.345, 8.75, 10.942], [3.531, 5.275, 6.98], [5.084, 3.459, 10.046], [5.204, 5.163, 11.92], [7.236, 1.981, 5.834], [2.794, 10.474, 6.498], [9.833, 9.723, 6.246], [7.792, 6.409, 5.396], [10.036, 1.186, 11.687], [8.563, 1.702, 12.211], [3.943, 6.858, 6.606], [9.821, 1.071, 10.097], [7.516, 4.09, 9.019], [10.316, 7.348, 12.226], [2.828, 7.73, 5.793], [3.059, 2.506, 7.621], [2.815, 0.906, 7.851], [6.584, 10.436, 11.876], [1.976, 8.092, 20.941], [5.69, 7.81, 20.852], [9.298, 8.194, 21.028], [4.421, 5.192, 19.633], [0.419, 5.651, 24.174], [2.628, 4.805, 17.435], [8.98, 2.697, 16.691], [3.585, 0.996, 19.908], [2.17, 8.316, 23.069], [7.418, 5.652, 24.174], [9.284, 2.942, 21.039], [1.714, 0.268, 20.526], [7.42, 6.904, 22.59], [8.228, 7.974, 18.622], [9.168, 8.315, 23.072], [6.808, 2.948, 20.053], [7.417, 4.18, 22.786], [5.666, 3.064, 23.076], [0.418, 9.43, 22.786], [9.167, 4.504, 24.601], [7.42, 0.4, 24.18], [7.416, 1.654, 22.598], [3.532, 7.85, 18.633], [0.419, 0.399, 24.18], [5.673, 9.752, 24.601], [2.169, 4.502, 24.604], [0.337, 1.834, 20.274], [8.581, 9.536, 16.364], [7.421, 9.433, 22.783], [0.071, 1.588, 16.22], [7.584, 7.129, 20.409], [2.022, 10.116, 15.948], [5.664, 1.696, 24.552], [6.99, 5.369, 19.71], [2.167, 6.944, 24.542], [0.462, 6.347, 20.564], [5.668, 6.947, 24.544], [3.917, 5.652, 24.172], [7.314, 1.068, 20.415], [3.915, 4.179, 22.784], [9.166, 9.751, 24.604], [9.17, 1.694, 24.552], [8.378, 5.514, 14.646], [2.282, 5.563, 20.648], [0.722, 5.601, 16.83], [2.166, 1.692, 24.555], [8.708, 4.116, 19.538], [5.666, 4.506, 24.598], [3.815, 7.024, 20.387], [4.283, 2.783, 19.209], [1.723, 5.076, 15.11], [2.166, 3.062, 23.079], [0.418, 6.903, 22.589], [3.919, 6.904, 22.589], [2.171, 9.75, 24.599], [1.718, 2.172, 18.654], [9.171, 6.945, 24.546], [7.577, 3.82, 17.811], [4.459, 5.77, 15.338], [0.418, 1.652, 22.597], [2.064, 2.876, 20.955], [9.786, 4.382, 16.09], [9.166, 3.064, 23.078], [2.606, 4.051, 19.348], [3.916, 1.653, 22.597], [5.671, 8.316, 23.07], [9.113, 5.666, 20.783], [3.921, 0.399, 24.179], [3.923, 9.432, 22.786], [7.236, 0.678, 18.41], [0.335, 9.328, 20.152], [0.418, 4.179, 22.787], [3.216, 0.02, 18.183], [9.541, 6.81, 16.309], [6.085, 7.776, 11.994], [2.722, 2.453, 16.028], [6.9, 10.415, 16.783], [5.789, 4.142, 18.678], [7.686, 1.488, 15.722], [5.404, 0.804, 15.895], [1.366, 7.579, 16.779], [6.046, 8.804, 17.144], [9.608, 8.358, 17.428], [1.732, 1.209, 16.882], [0.345, 4.843, 18.914], [7.059, 7.007, 15.21], [3.998, 8.223, 15.83], [9.394, 0.32, 20.465], [9.575, 2.435, 18.633], [5.438, 0.447, 20.475], [3.339, 3.142, 11.946], [5.169, 3.468, 16.871], [0.26, 9.834, 18.179], [3.313, 4.342, 15.591], [6.004, 2.531, 12.304], [5.91, 2.616, 15.376], [2.809, 8.764, 17.087], [0.252, 7.522, 19.025], [4.516, 3.282, 14.352], [5.593, 7.084, 16.264]]}, "structure_after_r2SCAN": {"cell_angstrom": [10.5, 10.5, 30.0], "elements": "O O O Si O Si O Si O O O Si Si O Si O Si O O Si O O O Si Si O O O Si Si O Si O Si O Si O Si O Si O O Si O Si O O O O Si O O O O O O O O O O Si O Si O Si O O O O O Si O O O O O Hf O Hf Hf Hf Hf O O O O Hf O O Hf O O Hf O O Hf O O Hf O O O Hf O O O O Hf O Hf Hf O O O Hf O Hf O Hf O Hf O O Hf O O O O O O O O O O Hf Hf O Hf O Hf O O Hf O O O O O Ta Ta O O O O Nb Nb O O O O O O O O O Nb O Ta Ta O O Nb", "tags": "0001011001011100000101101101110001101010100110110100101011000011010100011111211122112121222222122211211121212212221112121112222121121121221221121111111111111111111111111111", "positions_angstrom": [[5.747, 2.725, 7.74], [1.735, 3.892, 5.771], [0.318, 4.396, 7.917], [6.357, 2.983, 9.189], [6.294, 5.914, 7.6], [4.813, 3.588, 11.623], [1.54, 3.695, 9.973], [0.259, 4.372, 6.29], [9.318, 0.576, 5.509], [9.718, 5.106, 13.396], [5.131, 6.697, 5.504], [9.888, 8.693, 11.392], [0.689, 4.952, 9.388], [0.703, 2.212, 12.034], [8.843, 1.992, 6.169], [10.344, 5.91, 5.887], [7.461, 5.685, 8.702], [9.013, 8.357, 6.149], [1.593, 8.544, 7.873], [6.684, 8.995, 11.111], [6.5, 4.325, 5.549], [5.791, 9.059, 9.742], [10.202, 10.105, 12.193], [5.953, 2.95, 6.15], [1.646, 7.958, 9.368], [7.436, 5.779, 12.761], [3.918, 0.04, 8.736], [10.015, 5.272, 10.524], [-0.065, 5.682, 12.094], [4.31, 8.974, 9.075], [9.634, 3.344, 5.68], [9.035, 6.769, 6.351], [1.346, 0.962, 8.542], [1.722, 3.439, 11.561], [5.445, 5.982, 17.443], [6.416, 5.857, 5.97], [0.396, 8.632, 10.13], [2.049, 9.017, 6.391], [6.971, 1.728, 10.011], [10.226, 0.905, 8.572], [6.97, 6.278, 10.136], [4.352, 7.884, 7.842], [3.193, 3.701, 6.499], [1.535, 6.341, 9.299], [6.371, 6.215, 11.677], [0.735, 9.336, 5.533], [3.087, 8.4, 10.012], [7.161, 3.889, 14.992], [9.304, 1.963, 7.738], [7.01, 1.466, 11.616], [8.743, 6.346, 7.924], [9.842, 10.011, 7.846], [1.4, 4.908, 12.213], [4.4, 3.028, 5.586], [8.304, 8.736, 10.946], [3.531, 5.275, 6.98], [5.08, 3.463, 10.038], [5.116, 5.165, 11.899], [7.236, 1.981, 5.834], [2.794, 10.474, 6.498], [9.833, 9.723, 6.246], [7.792, 6.409, 5.396], [9.987, 1.158, 11.687], [8.517, 1.691, 12.213], [3.943, 6.858, 6.606], [9.799, 1.046, 10.095], [7.516, 4.09, 9.019], [10.27, 7.327, 12.218], [2.828, 7.73, 5.793], [3.059, 2.506, 7.621], [2.815, 0.906, 7.851], [6.54, 10.433, 11.884], [1.628, 8.237, 20.83], [5.365, 7.959, 20.72], [8.946, 8.364, 20.902], [4.109, 5.338, 19.515], [0.07, 5.813, 24.051], [2.379, 4.938, 17.311], [8.666, 2.816, 16.566], [3.234, 1.168, 19.771], [1.82, 8.477, 22.946], [7.068, 5.814, 24.051], [8.924, 3.086, 20.916], [1.378, 0.423, 20.398], [7.07, 7.066, 22.467], [7.943, 8.041, 18.454], [8.819, 8.477, 22.949], [6.487, 3.095, 19.888], [7.067, 4.342, 22.663], [5.316, 3.226, 22.953], [0.068, 9.592, 22.663], [8.817, 4.666, 24.478], [7.07, 0.561, 24.057], [7.067, 1.815, 22.475], [3.166, 7.993, 18.544], [0.069, 0.56, 24.057], [5.323, 9.914, 24.478], [1.819, 4.663, 24.48], [0.006, 1.997, 20.153], [8.318, 9.614, 16.246], [7.071, 9.594, 22.66], [-0.254, 1.675, 16.137], [7.265, 7.275, 20.261], [1.757, 10.247, 15.807], [5.314, 1.858, 24.429], [6.661, 5.527, 19.552], [1.817, 7.106, 24.418], [0.149, 6.485, 20.456], [5.318, 7.108, 24.421], [3.567, 5.813, 24.049], [6.996, 1.232, 20.293], [3.565, 4.34, 22.661], [8.817, 9.912, 24.481], [8.82, 1.856, 24.429], [8.208, 5.562, 14.566], [1.977, 5.71, 20.556], [0.486, 5.702, 16.705], [1.816, 1.853, 24.432], [8.376, 4.27, 19.409], [5.316, 4.668, 24.475], [3.497, 7.156, 20.278], [3.96, 2.938, 19.044], [1.476, 5.215, 15.008], [1.816, 3.223, 22.956], [0.068, 7.065, 22.466], [3.569, 7.066, 22.465], [1.821, 9.911, 24.476], [1.419, 2.299, 18.542], [8.821, 7.106, 24.423], [7.273, 3.98, 17.671], [4.197, 5.842, 15.11], [0.068, 1.813, 22.474], [1.745, 3.028, 20.834], [9.567, 4.462, 16.023], [8.817, 3.225, 22.954], [2.284, 4.214, 19.234], [3.566, 1.814, 22.474], [5.321, 8.477, 22.946], [8.785, 5.822, 20.646], [3.571, 0.56, 24.056], [3.573, 9.593, 22.662], [6.928, 0.722, 18.312], [0.011, 9.479, 20.016], [0.069, 4.34, 22.664], [2.903, 0.157, 18.06], [9.263, 6.883, 16.14], [6.002, 7.788, 11.962], [2.396, 2.576, 15.919], [6.63, 10.493, 16.659], [5.464, 4.279, 18.518], [7.419, 1.541, 15.615], [5.135, 0.893, 15.761], [0.993, 7.724, 16.677], [5.745, 8.881, 16.934], [9.356, 8.428, 17.273], [1.417, 1.312, 16.772], [0.09, 4.977, 18.821], [6.789, 7.022, 15.06], [3.635, 8.253, 15.736], [9.084, 0.478, 20.322], [9.257, 2.602, 18.514], [5.105, 0.662, 20.36], [3.28, 3.106, 11.862], [4.913, 3.552, 16.698], [0.02, 9.951, 18.034], [3.062, 4.435, 15.459], [5.932, 2.521, 12.339], [5.657, 2.676, 15.201], [2.479, 8.888, 16.974], [-0.075, 7.662, 18.925], [4.233, 3.358, 14.228], [5.302, 7.159, 16.071]]}, "run_times": ["melt and quench of 2 cells with the learned potential PET-MAD, 64 runs (172 atoms): 2,566 to 5,999 s each on 4 vCPUs (AMD EPYC, Intel Xeon).", "r²SCAN relaxation, 128 runs (172 atoms): 135 to 1,030 s each on 16 vCPUs (AMD EPYC, Intel Xeon).", "HSE06 single point, 4 runs (172 atoms): 442 to 1,088 s each on 16 vCPUs (AMD EPYC, Intel Xeon)."]}